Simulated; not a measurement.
{"formula": "SrAu4In6", "space_group": "I-42m", "property": "Mössbauer parameters", "of": {"nucleus": "197Au"}, "method": {"name": "r²SCAN", "program": "dft", "known_error": "Those of linear gold(I) were 11 to 38% too small, and those of square-planar gold(III) up to 1.9 mm/s off, most of all where the measured one is near zero."}, "notes": ["Spin–orbit coupling is left out, which can move the gradients at and beside Au and In. In our tests it moved some heavy elements' by next to nothing, and Bi's in Bi₂Se₃ by over half.", "The line was fitted to shifts from −1.47 to +2.45 mm/s, so one outside that range may be further off."], "structure": {"cell": {"a": 7.386, "c": 10.211}, "sites": [["Sr", "2a", 0, 0, 0], ["Au", "8i", 0.2109, 0.2109, 0.4057], ["In", "4c", 0, 0.5, 0], ["In", "8i", 0.1593, 0.1593, 0.6788]], "relaxed_in": "r²SCAN", "starting_structure": "a calculated one from the Alexandria database"}, "values": {"sites": {"Au": {"isomer_shift_mm_per_s": null, "quadrupole_splitting_mm_per_s": 1.22, "Vzz_1e21_V_per_m2": 10.6, "asymmetry": 0.75, "Vzz_axis": "at right angles to c"}}}, "ground_state": {"method": "r²SCAN", "program": "dft", "energy_above_hull_meV_per_atom": 115, "magnetic_order": "none"}, "notes_on_the_results": {"notes": ["The parameters are for atoms at rest. Velocities are for the γ ray of 77.3 keV. The splitting has the sign of eQVzz, for the ground level's tabulated quadrupole moment Q of +547 mb (Stone, IAEA, INDC(NDS)-0833, 2021).", "At Au the isomer shift comes out as +4.27 mm/s.", "By Löwdin's projections in the DFT code, Au's d orbitals hold 9.63 electrons, and dxy + dx²−y² − (dxz + dyz)/2 − dz² is −0.04, with z along the axis of Vzz. These counts move charge from anions to cations, so they compare only between sites with like neighbours, and to about 0.03 electron. A positive imbalance makes Vzz more positive, but uneven p orbitals, which aren't counted, often outweigh it.", "The isomer shift is against a source in Pt, from the density at the nucleus by a straight line that is fitted to the measured shifts of 12 sites. It misses those by nearly a fifth of their range, so the shift isn't given as a value."]}, "run_times": {"this_property": ["r²SCAN single point with electric field gradients (11 atoms, 9×9×9 k-mesh): 2.0 min on 4 vCPUs (Intel Xeon).", "r²SCAN single point with electric field gradients on a coarser k-mesh as a check (11 atoms, 7×7×7 k-mesh): 29 s on 4 vCPUs (Intel Xeon).", "r²SCAN single point (11 atoms, 7×7×7 k-mesh): 83 s on 4 vCPUs (Intel Xeon).", "Together these used 15 vCPU-minutes."]}}